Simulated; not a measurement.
{"film": "Ni", "face": "Ni(111)", "precursor": "Ni(Me-amd)2", "co_reactants": ["B2H6"], "abbreviations": {"HMe-amd": "N,N'-dimethylacetamidine, C4H10N2", "Me-amd": "N,N'-dimethylacetamidinate, C4H9N2"}, "about": "A calculated cycle of thermal atomic layer deposition (ALD), in growth on one face of the film itself, so it says nothing of nucleation on another material. Its values are calculated, and use a measurement only where they say so. The precursor and the process may never have been tried, and volatility wasn't calculated. * marks an adsorbed species, (g) a gas and (s) a solid. Formulas show which atoms are joined, and no multiple bonds.", "caveat": "In rev-vdW-DF2's tests of this slab with Cl, CO and an adatom, a finer k-mesh than the energies' moved an energy of adsorption by up to 0.01 eV (0.8%), a wider cell (where the site was the same) by 0.007 eV (0.4%), and more held layers by 0.01 eV (0.6%), where the percentages are of those energies' mean size. r²SCAN+rVV10 makes the clean slab a stronger magnet than rev-vdW-DF2 does (0.81 μB an atom against 0.65), and can stand apart on it: counted from CH₄ and H₂, it puts a C atom 0.48 eV higher, against at most 0.13 on the pure metals without spin.", "series": ["Thermal ALD on Ni(111) with B2H6, in which the metal's precursor changes", "Thermal ALD on Ni(111) from Ni(Me-amd)2, in which the co-reactant changes", "Thermal ALD from Ni(Me-amd)2 and B2H6, in which the film or its face changes"], "conditions": "Ni(Me-amd)2 at 10 Pa for 2 s, then B2H6 at 100 Pa for 10 s, each followed by 5 s in vacuum. Single BH3 units are in equilibrium with larger molecules, which are taken to land as such units with no barrier.", "method": {"slab": "The slab was cut from the crystal at rev-vdW-DF2's lattice (a = 3.497 Å), and is 6.1 Å thick, with its lowest 50% of atoms held. It's a magnet in rev-vdW-DF2, with up to 0.7 μB on an atom, and the learned potentials that proposed its structures take no spin.", "dft": "Plane-wave PAW DFT in our DFT code. Each adsorbed fragment and each step was calculated alone on a slab about 11 to 14 Å wide. Learned potentials proposed poses and paths, and rev-vdW-DF2 gave the structures and the adsorbates' harmonic vibrations. r²SCAN+rVV10, optB88-vdW and RPBE are single points on those. optB88-vdW is close kin to rev-vdW-DF2, so their agreement shows little. RPBE has no dispersion, and can leave a molecule unbound on those structures, which acts as a false barrier to its landing, so its kinetics means little for bulky precursors.", "network": "The steps were listed by rule: the loss of each ligand, the scissions of small fragments, chosen transfers of H and of ligands, and the ways to volatile products. A step outside that list may be faster. A metal complex or silane that any of our cycles doses is taken only in the pose in which it lands, even where a step makes it on the face. Some have a form that is lower by 0.2 to about 2 eV, so such a step can be far too slow. A larger ligand breaks down only by the one or two routes that a rough search with the learned potential PET-MAD found easiest, and takes H in one order. That choice matters: for one Ru precursor, adding other cycles' carbon fragments cut the growth 7 to 600 times, and the precursor's own deposition thousands of times.", "rates": "Harmonic transition-state theory, on the adsorbates' own modes less a saddle's lowest, with those under 50 cm⁻¹ raised to that, and ideal gases with their full entropy. There's no tunnelling, and equivalent paths count once. Diffusion and a molecule's landing in its adsorbed state are assumed to have no barrier. An atom joins or leaves a solid, with no barrier, as a bare adatom. On a flat face a lone one usually lies well above the solid, so the last ligand may leave more easily at a real step or island. A metal atom can also do so with one of the face's O, as at a kink, and in a further run with one halogen. Either can give etching, which may or may not be real. Where DFT's layers of a compound film's own elements, or of Al or Zn, gather into islands, atoms also pass straight between those and the solids, which can speed etching as well as growth, though a step's values are a lone adatom's. Other atoms first have to leave theirs.", "simulation": "Our own mean-field rate equations, with 15 sites a nm² and nothing fitted to measurements, ran from the clean face for up to 100 cycles. Residues can go on building up for thousands, so even a growth that isn't marked as still changing may later fall, or stop. By-products never return, one with a metal, Si or B but no C or H leaves no faster than its vapour pressure in that functional allows (where it isn't also a reactant, and the calculated solids and 100 Pa of O2 can make it up; RPBE's is often many powers of ten above the others', and can give false etching), and the face keeps its structure. In a cycle, residues stay on top and block the face, and a solid that their chemical potentials favour is only noted. The precursor was also run by itself, on the steps that all its cycles on this face share, and once more with its metal's carbides, nitrides, oxides and phosphides free to grow and one atomic layer of the film within reach. Any carbon of its own can also become graphite, with no barrier, in a third such run, and in no other. In those three its own O, and its N except on a nitride, are crowded as its other fragments are. No other solid has a surface of its own, so the model can miss the growth of an oxide that ends a real window. The cycles ended sooner only where they repeated exactly, or were very slow to integrate. Any others are marked as still changing if their deposit varied by over 5% plus 0.005 atoms a nm² in the last 30, unless they swing. A swing's mean can depend on the time steps. Si or B that nothing takes up stays adsorbed, so its dose limits itself by assumption. Bare foreign adatoms that are under 1e-20 a site name no solid, unless the face also holds islands of them, or bare carbon chains.", "crowding": "A fragment's binding weakens as in DFT's layers of it, or of one with the same two or more atoms other than H, and steeply beyond the densest, which a small cell can make too sharp for a large ligand. Any other, and NH3, is raised by the layer's spreading pressure times its van der Waals footprint, and if it's volatile by at most its binding. Any attraction in DFT's layers is left out, unless single atoms gather into islands. A gas with a calculated vapour pressure counts as volatile above 1e-4 Pa, a sharp switch that can itself start or stop the growth. Only this cycle's own layers lend their curves, so another cycle on this face may crowd the same fragment differently. A molecule that may lie on top of the layer takes almost no room, so one that evaporates slowly can pile up past a layer. A metal complex's saddle is raised as its reactants are, and any other by the mean of its two sides. There are no hydrogen bonds between unlike species, so NH3 and H2O are hindered too much. In 5678 of our rev-vdW-DF2 calculations of a fragment or a saddle in a layer of another, made after this rule was chosen, the mean rise was 0.52 eV, and 0.80 eV by this rule, whose mean error was 0.50 eV (77% of the rises' mean size). 40% of those layers were of O, CO, Cl or F, and 75% on pure metals. A full layer can jam, since a step's products need their whole size in it, which can give a false lack of growth. Growth can be very sensitive to those sizes: making one residue 7% smaller cut one cycle's a hundredfold, and giving fragments that differ only in H their own sizes, in place of one, moved some onsets by over 200 K, in several functionals alike. The model also assumes that H crowds only H, that bare metal atoms crowd only each other, that a co-reactant's own O, N, halogen, Si, B, Al or Zn species crowd only each other (but for O beside a halide or oxide precursor), and that all the rest crowd each other. In DFT's layers those groups do crowd each other. The assumption stands in for a real layer's defects and for reactions on top of it, so the groups' amounts can add up to more than a real face holds. One further run has a single group. Where a layer was calculated in two cells, and its lone fragment binds more strongly in the wider one than in the narrower, that gain is left out, as is any smaller repulsion. B with one or two H or halogens and no layer of its own is assumed to be crowded as B is, since by its footprint a full layer of B could never leave."}, "checks_against_measurements": ["This model missed our pass mark against published processes (70% of each outcome right, and temperatures within 50 K, better than guessing their median and 75% in order). So did an earlier version, whose cases guided its changes. It ran at its own doses, on flat faces, and is fitted to no case, but wasn't built blind to any. Growth counted, self-limited or not, at any temperature that the paper tried, unless one foreign solid stayed favoured. The figures are rev-vdW-DF2's. Its new cases are too few for a pass. Of 6 processes that grew the metal, it grew it in 3, but all of those are just old cases with one more dose. In 6 that grew an oxide or a nitride, it grew no metal, but nothing else either. For 7 precursors, its temperatures of decomposition were a mean 219 K from the published ones (42% of the absolute temperature; +162 K with its sign), or 120 K (23%; +40 K) if their carbon can become graphite, against 85 K for guessing their median. Many of the published ones are only upper bounds, and one is disputed. On the old cases, which are no test of the changes, it grew the metal in 19 of the 24 that did (RPBE in 4, and rev-vdW-DF2 in 2 if every adsorbate crowds every other), and wrongly in 3 of the 11 that didn't. It was off by 78 K (16%; +58 K) in 18 lowest reported temperatures of growth, against 47 K for guessing, and by 267 K (50%; +255 K) in 8 of decomposition, or 126 K (24%; +37 K) with graphite, against 86 K. Temperatures outside 50 to 650 °C count as those ends, and without graphite 9 of the 15 precursors didn't decompose below 650 °C. Most of the processes that grew the metal burn the ligands of Ru, Rh or Ir, and none confirms the model's growth from a chloride, or of a silicide or an aluminide.", "The model also missed our pass mark on published processes for Co, Cu, Ni, Pt, W and four nitrides, with no silicide or aluminide among them. They were listed beforehand, but the model was then changed after runs on closely related cycles, and a few weren't calculated. In rev-vdW-DF2 it grew the metal in 13 of 15 that did (7 if every adsorbate crowds every other, and 4 in RPBE), though two of those were only a Cu precursor's own decomposition. The count stayed at 13 until more of nitrogen's steps were added, which made it 14, but that came after these results had been seen, so the gain is no test. It grew the metal in just 2 of 12 more that had been set aside as poorer tests. It grew a conducting nitride in 2 of 10 that did, and only from 450 °C. Of 28 that gave an oxide, another nitride or nothing, it wrongly grew the conductor in 11 (4 with that crowding), and nothing in 14. With O₂ or O₃ as the only co-reactant, all 12 processes of Co, Cu, Ni and W really gave oxides, but it gave the metal in 7. It was off by a mean 122 K (23% of the absolute temperature; +89 K with its sign) in 11 lowest reported temperatures of growth, most of all on the nitrides, against 79 K for guessing their median. In 11 temperatures of decomposition, many only bounds and none on Cu or Ni, it was off by 264 K (51%; +264 K), or 135 K (26%; +84 K) with graphite, against 66 K. Those figures count as 650 °C the 2 that didn't grow below that, and the 7 that didn't decompose (1 with graphite).", "Against the tabulated enthalpies of 26 whole reactions of 12 precursors (halides, carbonyls and RuO₄), for each molecule of precursor, the mean absolute error was 1.57 eV (47% of the mean size) in rev-vdW-DF2, 1.59 (47%) in r²SCAN+rVV10, 1.94 (57%) in optB88-vdW and 1.76 (52%) in RPBE. Every one was too far uphill in every method, so the methods' spread doesn't show this error. VASP repeated three of them in all but RPBE, and was a further 0.05 to 0.36 eV uphill (2% to 13% of the error). In rev-vdW-DF2, 93 differences between them of over 0.3 eV (5.1 on average) were 15% off, and 95% had the right sign. So rev-vdW-DF2 missed our pass mark (0.5 eV and 15%). For 3 that burn two precursors' ligands, the mean absolute error was 5.53 eV (8.9% of the mean size) in rev-vdW-DF2, 4.46 (7.1%) in r²SCAN+rVV10, 5.67 (9.1%) in optB88-vdW and 4.88 (7.8%) in RPBE. So rev-vdW-DF2 missed our pass mark (the same).", "Against 15 barriers of small molecules on Ru, Rh, Ir and NiAl, derived from measurements (three are those of functionals that match molecular beams, one of them RPBE), the mean absolute error was 0.41 eV (46% of the mean size) in rev-vdW-DF2, 0.50 (55%) in r²SCAN+rVV10, 0.35 (39%) in optB88-vdW and 0.16 (18%) in RPBE. On average rev-vdW-DF2 put the 7 from the gas 0.56 eV (77%) too low, the 5 splittings on the surface 0.29 eV (31%) too low and the 3 recombinations 0.28 eV (22%) too high. In rev-vdW-DF2, 29 differences between them of over 0.2 eV (0.87 on average) were 58% off, and 86% had the right sign. So rev-vdW-DF2 missed our pass mark (0.2 eV and 25%, with differences under 50% off and 85% right in sign). RPBE met it. Trends between faces are barely tested. No measured case had a halogen, a precursor or a large ligand, or was on Mo or a silicide.", "Against 9 binding energies of H, O and small molecules on Ru, Rh and Ir, derived from measurements, the mean absolute error was 0.33 eV (29% of the mean size) in rev-vdW-DF2, 0.49 (43%) in r²SCAN+rVV10, 0.33 (29%) in optB88-vdW and 0.29 (25%) in RPBE. In rev-vdW-DF2, all of them were too strong. RPBE's error is mostly that of NH₃ and two alkanes, which it binds too weakly or not at all. In rev-vdW-DF2, 7 differences between them of over 0.2 eV (0.61 on average) were 25% off, and 100% had the right sign. So rev-vdW-DF2 missed our pass mark (0.2 eV and 25%, with differences under 50% off and 85% right in sign). Trends between faces are barely tested. No measured case had a halogen, a precursor or a large ligand, or was on Mo or a compound."], "this_network": {"fragments": 70, "steps": {"with a saddle": 101}, "layers": 14}, "how_steps_are_given": "Each functional's list is the reaction energy and the barrier (electronic, in eV), and log10 of the rate constant per second at 200, 300 and 400 °C. All are for the bare face, and count from reactants that lie apart, so crowding changes them. A rate is the constant times each reactant's coverage, and a landing's is for one site at its dose's pressure. The bonds and the prefactor are rev-vdW-DF2's, and the prefactor goes with the electronic barrier at 300 °C. The lists of fastest steps rank only scissions, chosen transfers and desorption, and not additions or most other reverse steps, which may be faster.", "cycle": {"simulation": "rev-vdW-DF2's at 400 °C", "outcome": "no growth of Ni, with solid B favoured", "route": "A closed route for one unit of film, which doesn't run at any useful rate. It's pieced together from the commonest steps in any of that simulation's cycles, with a preference for taking up a co-reactant and for ordinary by-products.", "net": {"reaction": "Ni(Me-amd)2(g) + BH3(g) → Ni(s) + BH2N(C(CH3)(NCH3))(CH3)(g) + HMe-amd(g)", "electronic energy, and free energy at 200, 300 and 400 °C with each gas at 1 bar, in eV": {"rev-vdW-DF2": [-2.8, -2.65, -2.65, -2.64], "r²SCAN+rVV10": [-2.77, -2.62, -2.61, -2.61], "optB88-vdW": [-2.63, -2.48, -2.48, -2.47], "RPBE": [-2.72, -2.57, -2.57, -2.56]}, "agreement": "The functionals agree on the sign at 300 °C, where they differ by up to 0.17 eV, or 7% of its mean size.", "by_other_methods": {"about": "Enthalpy at 298 K, partly from measurement. The gases and the solid's free atoms are in each method, in Gaussians, with rev-vdW-DF2's vibrations. The atoms condense by their elements' measured enthalpies of sublimation (CRC Handbook, 2000), and a compound forms from its elements in rev-vdW-DF2. It has no spin–orbit coupling, whose lowering of a heavy atom would put deposition further downhill. No rate or simulation uses it. Against the tabulated enthalpies of 12 reductions of gaseous halides and oxides by H₂, the mean absolute error was 0.46 eV (20% of the mean size) in ωB97M-V, 0.55 (23%) in ωB97M(2) and 0.35 (15%) in CCSD(T). So ωB97M-V missed our pass mark (0.5 eV and 15%). On the 26 reactions by which the slabs' methods were checked, the mean absolute error was 0.72 eV (21% of the mean size) in ωB97M-V, 0.85 (25%) in ωB97M(2) and 0.32 (9.4%) in CCSD(T). On the 3 that burn ligands, the mean absolute error was 1.68 eV (2.7% of the mean size) in ωB97M-V, 1.68 (2.7%) in ωB97M(2) and 0.32 (2.1%) in CCSD(T) (on the 1 that gave a value). No scored case had Rh or Ir. The double hybrid ωB97M(2) can break down on Ni and Co complexes: it gives 4.0 eV for Ni(CO)4 → Ni + 4 CO, over twice CCSD(T)'s 1.9. No scored case had Co.", "enthalpy_at_25_°C_eV": {"CCSD(T)": -2.15, "ωB97M-V": -2.87, "ωB97M(2)": -1.89}}}, "doses": [{"dose": "Ni(Me-amd)2", "sum": "Ni(Me-amd)2(g) + 3 CHC* + B* → Ni(s) + BH2N(C(CH3)(NCH3))(CH3)(g) + HMe-amd(g) + 3 C2*", "steps": [{"step": "Ni(Me-amd)2(g) → Ni(Me-amd)2*", "rev-vdW-DF2": [-3.37, 0.0, 3.7, 3.7, 3.7], "r²SCAN+rVV10": [-3.81, 0.0, 3.7, 3.7, 3.7], "optB88-vdW": [-3.37, 0.0, 3.7, 3.7, 3.7], "RPBE": [0.29, 0.29, -11.0, -10.4, -9.9]}, {"step": "Ni(Me-amd)2* → Ni(Me-amd)* + Me-amd*", "rev-vdW-DF2": [0.27, 0.94, 5.5, 7.3, 8.5], "r²SCAN+rVV10": [0.03, 0.78, 7.2, 8.7, 9.7], "optB88-vdW": [0.16, 0.85, 6.5, 8.1, 9.2], "RPBE": [-0.67, 0.32, 12.1, 12.7, 13.1], "bonds_at_the_saddle": "Ni–N 2.97 Å", "log10_prefactor": 15.6}, {"step": "Ni(Me-amd)* → Ni* + Me-amd*", "rev-vdW-DF2": [0.19, 0.41, 8.8, 9.5, 10.0], "r²SCAN+rVV10": [0.18, 0.51, 7.7, 8.6, 9.3], "optB88-vdW": [0.21, 0.4, 8.9, 9.6, 10.1], "RPBE": [0.19, 0.33, 9.6, 10.2, 10.6], "bonds_at_the_saddle": "Ni–N 3.47 Å", "log10_prefactor": 13.1}, {"step": "CHC* → C2* + H*", "times": "3", "rev-vdW-DF2": [0.51, 1.3, 1.0, 3.1, 4.7], "r²SCAN+rVV10": [0.42, 1.28, 1.2, 3.3, 4.8], "optB88-vdW": [0.53, 1.35, 0.4, 2.6, 4.2], "RPBE": [0.57, 1.35, 0.4, 2.7, 4.3], "bonds_at_the_saddle": "C–H 1.46 Å", "log10_prefactor": 14.5}, {"step": "Me-amd* + H* → HMe-amd*", "rev-vdW-DF2": [0.28, 0.87, 4.4, 6.0, 7.1], "r²SCAN+rVV10": [0.46, 1.07, 2.2, 4.2, 5.5], "optB88-vdW": [0.29, 0.87, 4.3, 5.9, 7.0], "RPBE": [0.46, 0.73, 5.6, 6.8, 7.6], "bonds_at_the_saddle": "N–H 1.42 Å", "log10_prefactor": 13.6}, {"step": "HMe-amd* → HMe-amd(g)", "rev-vdW-DF2": [1.62, 1.62, 3.2, 6.1, 8.1], "r²SCAN+rVV10": [1.88, 1.88, 0.5, 3.8, 6.2], "optB88-vdW": [1.64, 1.64, 3.0, 5.9, 7.9], "RPBE": [-0.19, 0.0, 13.0, 13.1, 13.1], "log10_prefactor": 20.3}, {"step": "B* + H* → BH*", "rev-vdW-DF2": [-0.35, 0.45, 9.6, 10.4, 11.0], "r²SCAN+rVV10": [-0.3, 0.43, 9.8, 10.5, 11.1], "optB88-vdW": [-0.42, 0.46, 9.5, 10.3, 10.9], "RPBE": [-0.51, 0.42, 9.9, 10.7, 11.2], "bonds_at_the_saddle": "B–H 1.38 Å", "log10_prefactor": 14.4}, {"step": "BH* + H* → BH2*", "rev-vdW-DF2": [0.22, 0.35, 9.9, 10.5, 11.0], "r²SCAN+rVV10": [0.12, 0.31, 10.3, 10.9, 11.3], "optB88-vdW": [0.21, 0.37, 9.7, 10.4, 10.9], "RPBE": [0.16, 0.31, 10.4, 10.9, 11.3], "bonds_at_the_saddle": "B–H 1.54 Å", "log10_prefactor": 13.6}, {"step": "Me-amd* + BH2* → BH2N(C(CH3)(NCH3))(CH3)*", "rev-vdW-DF2": [-0.61, 0.26, 9.3, 9.8, 10.2], "r²SCAN+rVV10": [-0.62, 0.31, 8.8, 9.4, 9.8], "optB88-vdW": [-0.6, 0.24, 9.5, 10.0, 10.4], "RPBE": [-0.54, 0.28, 9.1, 9.7, 10.0], "bonds_at_the_saddle": "B–N 2.50 Å", "log10_prefactor": 12.1}, {"step": "BH2N(C(CH3)(NCH3))(CH3)* → BH2N(C(CH3)(NCH3))(CH3)(g)", "rev-vdW-DF2": [2.34, 2.34, -5.0, -0.7, 2.3], "r²SCAN+rVV10": [2.85, 2.85, -10.4, -5.2, -1.5], "optB88-vdW": [2.31, 2.31, -4.7, -0.4, 2.5], "RPBE": [0.52, 0.52, 13.0, 13.1, 13.1], "log10_prefactor": 19.8}, {"step": "Ni* → Ni(s)", "reaction_energy_eV": {"rev-vdW-DF2": -1.17, "r²SCAN+rVV10": -1.26, "optB88-vdW": -1.11, "RPBE": -1.05}}]}, {"dose": "B2H6", "sum": "BH3(g) + 3 C2* → 3 CHC* + B*", "steps": [{"step": "BH3(g) → BH3*", "rev-vdW-DF2": [-2.28, 0.0, 0.8, 2.4, 3.6], "r²SCAN+rVV10": [-2.55, 0.0, 0.1, 1.9, 3.2], "optB88-vdW": [-2.11, 0.0, 1.4, 2.9, 4.0], "RPBE": [-1.65, 0.0, 1.3, 2.9, 4.0]}, {"step": "BH3* → BH2* + H*", "rev-vdW-DF2": [-0.07, 0.24, 11.6, 11.9, 12.2], "r²SCAN+rVV10": [0.09, 0.36, 10.3, 10.9, 11.3], "optB88-vdW": [-0.06, 0.26, 11.3, 11.7, 12.0], "RPBE": [-0.08, 0.2, 11.9, 12.2, 12.5], "bonds_at_the_saddle": "B–H 1.63 Å", "log10_prefactor": 14.0}, {"step": "BH2* → BH* + H*", "rev-vdW-DF2": [-0.22, 0.13, 12.4, 12.6, 12.7], "r²SCAN+rVV10": [-0.12, 0.18, 11.8, 12.1, 12.3], "optB88-vdW": [-0.21, 0.15, 12.2, 12.4, 12.5], "RPBE": [-0.16, 0.15, 12.2, 12.4, 12.6], "bonds_at_the_saddle": "B–H 1.54 Å", "log10_prefactor": 13.7}, {"step": "BH* → B* + H*", "rev-vdW-DF2": [0.35, 0.8, 5.9, 7.3, 8.2], "r²SCAN+rVV10": [0.3, 0.74, 6.6, 7.8, 8.7], "optB88-vdW": [0.42, 0.88, 5.0, 6.5, 7.6], "RPBE": [0.51, 0.93, 4.5, 6.1, 7.2], "bonds_at_the_saddle": "B–H 1.38 Å", "log10_prefactor": 14.3}, {"step": "C2* + H* → CHC*", "times": "3", "rev-vdW-DF2": [-0.51, 0.79, 5.5, 6.9, 7.9], "r²SCAN+rVV10": [-0.42, 0.86, 4.7, 6.3, 7.4], "optB88-vdW": [-0.53, 0.82, 5.1, 6.6, 7.6], "RPBE": [-0.57, 0.78, 5.6, 7.0, 7.9], "bonds_at_the_saddle": "C–H 1.46 Å", "log10_prefactor": 13.8}]}]}, "competing_reactions": {"fastest_steps_of_each_reactant_and_ligand": {"Ni(Me-amd)2*": [{"step": "Ni(Me-amd)2* → Ni(CH3NC(CH3)NCH2)(Me-amd)* + H*", "rev-vdW-DF2": [-0.22, 0.6, 8.1, 9.0, 9.6], "r²SCAN+rVV10": [-0.15, 0.65, 7.5, 8.5, 9.2], "optB88-vdW": [-0.14, 0.7, 7.0, 8.1, 8.9], "RPBE": [-0.05, 0.75, 6.5, 7.7, 8.5], "bonds_at_the_saddle": "C–H 1.52 Å", "log10_prefactor": 14.3}, {"step": "Ni(Me-amd)2* → Ni(Me-amd)* + Me-amd*", "values": "as above"}, {"step": "Ni(Me-amd)2* + H* → Ni(Me-amd)* + HMe-amd*", "note": "Its top is the highest of several saddles.", "rev-vdW-DF2": [0.55, 1.54, -0.5, 2.4, 4.4], "r²SCAN+rVV10": [0.49, 1.59, -1.0, 2.0, 4.0], "optB88-vdW": [0.45, 1.5, -0.1, 2.7, 4.7], "RPBE": [-0.2, 1.07, 4.5, 6.5, 7.9], "bonds_at_the_saddle": "Ni–N 1.96 Å, N–H 1.43 Å", "log10_prefactor": 15.9}, {"step": "Ni(Me-amd)2* → Ni(Me-amd)2(g)", "rev-vdW-DF2": [3.37, 3.37, -11.2, -5.0, -0.6], "r²SCAN+rVV10": [3.81, 3.81, -15.9, -8.9, -4.0], "optB88-vdW": [3.37, 3.37, -11.2, -5.0, -0.7], "RPBE": [-0.29, 0.0, 13.0, 13.1, 13.1], "log10_prefactor": 24.6}], "BH3*": [{"step": "BH3* → BH2* + H*", "values": "as above"}, {"step": "BH3* → BH3(g)", "rev-vdW-DF2": [2.28, 2.28, -7.4, -3.2, -0.3], "r²SCAN+rVV10": [2.55, 2.55, -10.3, -5.6, -2.3], "optB88-vdW": [2.11, 2.11, -5.6, -1.7, 1.0], "RPBE": [1.65, 1.65, -0.7, 2.3, 4.4], "log10_prefactor": 16.8}], "Me-amd*": [{"step": "Me-amd* → CH3NC(CH3)NCH2* + H*", "rev-vdW-DF2": [-0.19, 0.55, 8.7, 9.5, 10.1], "r²SCAN+rVV10": [-0.1, 0.64, 7.8, 8.7, 9.4], "optB88-vdW": [-0.12, 0.65, 7.6, 8.6, 9.3], "RPBE": [-0.04, 0.69, 7.3, 8.3, 9.1], "bonds_at_the_saddle": "C–H 1.52 Å", "log10_prefactor": 14.4}]}, "the_precursor_alone": {"about": "One dose and purge of the precursor on the clean face at 400 °C, in rev-vdW-DF2's simulation.", "gases_given_off_less_taken_up_per_nm2": {"H2(g)": 17, "HCN(g)": 9.5, "Ni(Me-amd)2(g)": -2.4, "C2H2(g)": 0.02}, "left_on_each_nm2": {"C2*": 4.7, "C*": 0.093}, "one_of_its_routes": "Ni(Me-amd)2(g) → Ni(s) + 4 HCN(g) + 7 H2(g) + 2 C2*", "steps": [{"step": "Ni(Me-amd)2(g) → Ni(Me-amd)2*", "values": "as above"}, {"step": "Ni(Me-amd)2* → Ni(CH3NC(CH3)NCH2)(Me-amd)* + H*", "values": "as above"}, {"step": "Ni(CH3NC(CH3)NCH2)(Me-amd)* → Ni(Me-amd)* + CH3NC(CH3)NCH2*", "note": "Its top is the highest of several saddles.", "rev-vdW-DF2": [0.31, 0.99, 4.6, 6.4, 7.7], "r²SCAN+rVV10": [0.08, 0.76, 7.0, 8.5, 9.5], "optB88-vdW": [0.18, 0.97, 4.9, 6.7, 7.9], "RPBE": [-0.65, 0.55, 9.3, 10.3, 11.1], "bonds_at_the_saddle": "Ni–N 2.63 Å", "log10_prefactor": 15.2}, {"step": "Ni(Me-amd)* → Ni* + Me-amd*", "values": "as above"}, {"step": "Me-amd* → CH3NC(CH3)NCH2* + H*", "values": "as above"}, {"step": "CH3NC(CH3)NCH2* → CH3NC(CH3)NCH* + H*", "times": "2", "rev-vdW-DF2": [-0.09, 0.57, 8.6, 9.4, 10.0], "r²SCAN+rVV10": [-0.03, 0.6, 8.2, 9.1, 9.8], "optB88-vdW": [0.01, 0.68, 7.4, 8.5, 9.2], "RPBE": [0.04, 0.68, 7.4, 8.5, 9.2], "bonds_at_the_saddle": "C–H 1.62 Å", "log10_prefactor": 14.4}, {"step": "CH3NC(CH3)NCH* → CH3NC(CH3)NC* + H*", "times": "2", "rev-vdW-DF2": [-0.38, 0.49, 9.2, 9.9, 10.4], "r²SCAN+rVV10": [-0.22, 0.64, 7.6, 8.6, 9.3], "optB88-vdW": [-0.38, 0.5, 9.0, 9.8, 10.3], "RPBE": [-0.53, 0.31, 11.1, 11.5, 11.7], "bonds_at_the_saddle": "C–H 1.45 Å", "log10_prefactor": 14.2}, {"step": "CH3NC(CH3)NC* → CH2NC(CH3)NC* + H*", "times": "2", "rev-vdW-DF2": [0.06, 0.78, 5.8, 6.9, 7.8], "r²SCAN+rVV10": [0.16, 0.83, 5.2, 6.5, 7.4], "optB88-vdW": [0.13, 0.89, 4.6, 6.0, 6.9], "RPBE": [0.33, 1.03, 3.2, 4.8, 5.9], "bonds_at_the_saddle": "C–H 1.54 Å", "log10_prefactor": 13.8}, {"step": "CH2NC(CH3)NC* → CHNC(CH3)NC* + H*", "times": "2", "rev-vdW-DF2": [-0.18, 0.5, 9.0, 9.7, 10.2], "r²SCAN+rVV10": [-0.24, 0.44, 9.7, 10.3, 10.7], "optB88-vdW": [-0.07, 0.62, 7.7, 8.7, 9.4], "RPBE": [-0.06, 0.67, 7.2, 8.3, 9.0], "bonds_at_the_saddle": "C–H 1.64 Å", "log10_prefactor": 14.1}, {"step": "CHNC(CH3)NC* → CNC(CH3)NC* + H*", "times": "2", "rev-vdW-DF2": [-0.72, 0.18, 13.0, 13.1, 13.1], "r²SCAN+rVV10": [-0.7, 0.17, 13.0, 13.1, 13.1], "optB88-vdW": [-0.7, 0.22, 12.5, 12.8, 12.9], "RPBE": [-0.85, 0.03, 13.0, 13.1, 13.1], "bonds_at_the_saddle": "C–H 1.44 Å", "log10_prefactor": 14.6}, {"step": "CNC(CH3)NC* → CNC(CH2)NC* + H*", "times": "2", "rev-vdW-DF2": [0.64, 1.73, -4.0, -1.2, 0.9], "r²SCAN+rVV10": [0.63, 1.79, -4.7, -1.7, 0.4], "optB88-vdW": [0.65, 1.74, -4.2, -1.3, 0.8], "RPBE": [0.76, 2.08, -7.8, -4.3, -1.8], "bonds_at_the_saddle": "C–H 1.83 Å", "log10_prefactor": 14.0}, {"step": "CNC(CH2)NC* → CH2CNC* + CN*", "times": "2", "rev-vdW-DF2": [0.76, 1.44, -1.5, 1.1, 2.8], "r²SCAN+rVV10": [0.4, 1.38, -0.8, 1.6, 3.3], "optB88-vdW": [0.84, 1.5, -2.1, 0.6, 2.4], "RPBE": [1.3, 1.95, -6.9, -3.4, -0.9], "bonds_at_the_saddle": "C–N 1.92 Å", "log10_prefactor": 13.8}, {"step": "CH2CNC* → CH2C* + CN*", "times": "2", "rev-vdW-DF2": [-0.59, 0.42, 9.3, 10.0, 10.6], "r²SCAN+rVV10": [-0.79, 0.41, 9.4, 10.2, 10.7], "optB88-vdW": [-0.61, 0.4, 9.5, 10.2, 10.7], "RPBE": [-0.59, 0.4, 9.5, 10.3, 10.8], "bonds_at_the_saddle": "N–C 1.84 Å", "log10_prefactor": 13.7}, {"step": "CH2C* → CHC* + H*", "times": "2", "rev-vdW-DF2": [-0.03, 0.84, 5.4, 6.7, 7.6], "r²SCAN+rVV10": [-0.11, 0.75, 6.3, 7.5, 8.3], "optB88-vdW": [0.08, 0.96, 4.1, 5.6, 6.7], "RPBE": [0.16, 1.01, 3.6, 5.2, 6.4], "bonds_at_the_saddle": "C–H 1.34 Å", "log10_prefactor": 14.1}, {"step": "CHC* → C2* + H*", "times": "2", "values": "as above"}, {"step": "CN* + H* → HCN*", "times": "4", "rev-vdW-DF2": [-0.07, 1.0, 3.3, 5.2, 6.5], "r²SCAN+rVV10": [0.06, 1.1, 2.3, 4.3, 5.7], "optB88-vdW": [-0.07, 1.02, 3.1, 5.0, 6.3], "RPBE": [-0.09, 1.0, 3.3, 5.2, 6.5], "bonds_at_the_saddle": "C–H 1.66 Å", "log10_prefactor": 13.9}, {"step": "HCN* → HCN(g)", "times": "4", "rev-vdW-DF2": [1.7, 1.7, -0.9, 2.2, 4.3], "r²SCAN+rVV10": [1.92, 1.92, -3.2, 0.3, 2.7], "optB88-vdW": [1.55, 1.55, 0.7, 3.5, 5.4], "RPBE": [0.83, 0.83, 8.3, 9.8, 10.8], "log10_prefactor": 17.1}, {"step": "2 H* → H2*, with no saddle by assumption", "times": "7", "note": "Many starts of H2* fell apart as they relaxed on the learned potential PET-MAD, so the simulation lets it split and rejoin with no saddle, beside any path that has one. DFT didn't test that.", "reaction_energy_eV": {"rev-vdW-DF2": 0.82, "r²SCAN+rVV10": 0.85, "optB88-vdW": 0.79, "RPBE": 0.76}}, {"step": "H2* → H2(g)", "times": "7", "rev-vdW-DF2": [0.26, 0.26, 11.8, 12.2, 12.4], "r²SCAN+rVV10": [0.35, 0.35, 10.9, 11.4, 11.7], "optB88-vdW": [0.2, 0.2, 12.5, 12.7, 12.9], "RPBE": [0.0, 0.0, 13.0, 13.1, 13.1], "log10_prefactor": 14.4}, {"step": "Ni* → Ni(s)", "values": "as above"}]}, "by_thermodynamics": {"about": "Each reactant's most favourable overall reaction by itself or with the film, whatever its rate, among the calculated solids and this network's gases, by rev-vdW-DF2's free energy at 300 °C.", "Ni(Me-amd)2": {"reaction": "Ni(Me-amd)2(g) → Ni(s) + 7/2 C(s) + 2 N2(g) + 9/2 CH4(g)", "electronic energy, and free energy at 200, 300 and 400 °C with each gas at 1 bar, in eV": {"rev-vdW-DF2": [-3.62, -7.42, -8.11, -8.79], "r²SCAN+rVV10": [-3.66, -7.45, -8.15, -8.83], "optB88-vdW": [-3.75, -7.54, -8.24, -8.92], "RPBE": [-4.39, -8.19, -8.88, -9.56]}, "agreement": "The functionals agree on the sign at 300 °C, where they differ by up to 0.77 eV, or 9% of its mean size."}, "B2H6": {"reaction": "6 Ni(s) + B2H6(g) → 2 Ni3B(s) + 3 H2(g)", "electronic energy, and free energy at 200, 300 and 400 °C with each gas at 1 bar, in eV": {"rev-vdW-DF2": [-2.21, -3.62, -3.83, -4.06], "r²SCAN+rVV10": [-1.87, -3.27, -3.49, -3.72], "optB88-vdW": [-1.85, -3.25, -3.47, -3.7], "RPBE": [-1.72, -3.13, -3.34, -3.57]}, "agreement": "The functionals agree on the sign at 300 °C, where they differ by up to 0.49 eV, or 14% of its mean size."}}, "decomposition_in_the_gas": {"method": "Single points in Gaussian bases in our DFT code, on PBE0-D3(BJ) structures, for the single steps that a search with the learned potential OrbMol-v2 found likeliest. Saddles have transition-state theory's rates, and bonds that break without one a ceiling, from rejoining at every collision. The rates are for 10 Pa of the vapour in 100 Pa of N2, and are forward ones alone, so less is lost where the products rejoin. Surfaces, chains and routes of several steps aren't counted, and can be far faster. Against 5 measured rates of silanes' and aluminium alkyls' eliminations at high pressure, the rates were off by a mean factor of 18.1 in ωB97M-V, 19.8 in PBE0-D3(BJ) and 86.0 in r²SCAN-D4. As free-energy barriers, in ωB97M-V, 8 differences between them of over 0.2 eV (0.68 on average) were 29% off, and 100% had the right sign. So ωB97M-V missed our pass mark (tenfold, with differences under 50% off and 85% right in sign). No transition metal's rate was checked, nor the slowing at low pressure. These rates aren't in the simulation.", "Ni(Me-amd)2": {"fastest_at_400_°C": "Ni(Me-amd)2 → NiH(Me-amd) + CH3NC(CH3)NCH2", "doubts": ["Some of these results are doubtful; see the notes after them."], "log10 of a ceiling on the calculated channels' forward rate per second at 200, 300 and 400 °C": {"ωB97M-V": [-7.4, -2.3, 1.3], "PBE0-D3(BJ)": [-8.8, -3.4, 0.4], "r²SCAN-D4": [-7.5, -3.5, -0.3], "ωB97M(2)": [-10.5, -4.7, -1.8], "CCSD(T)": [-9.3, -5.1, -1.8]}, "notes_on_the_results": {"doubts": ["The fastest channel, Ni(Me-amd)2 → NiH(Me-amd) + CH3NC(CH3)NCH2, needs a change of spin, so its real rate may be lower by many powers of ten.", "ωB97M-V's energy of Ni(Me-amd)2 → NiH(Me-amd) + CH3NC(CH3)NCH2 is 43 kJ/mol below CCSD(T)'s 326 (both electronic), so the main value is unsure.", "The energy of Ni(Me-amd)2 → NiH(Me-amd) + CH3NC(CH3)NCH2 by ωB97M(2) lies 43 kJ/mol outside the other functionals' 283 to 305 (all electronic). Either side may be wrong."]}}, "B2H6": {"fastest_at_400_°C": "BH3 → BH + H2", "doubts": ["These are the rates of the route through single BH3 alone, and neither the vapour's rate nor a ceiling on it: at 300 °C it's mostly oligomers, which may decompose far faster by themselves.", "The splitting of B2H6 isn't counted as decomposition. In ωB97M-V, under 0.1% of the formula units in 10 Pa are single BH3 at 100 °C, and 12.3% at 400 °C. The total lacks their reactions with each other, and the oligomers' own channels."], "log10 of the calculated channels' forward rate per second at 200, 300 and 400 °C": {"ωB97M-V": [-31.9, -23.5, -17.6], "PBE0-D3(BJ)": [-34.6, -25.7, -19.4], "r²SCAN-D4": [-33.9, -25.1, -19.0], "ωB97M(2)": [-32.9, -24.3, -18.2], "CCSD(T)": [-30.6, -22.4, -16.6]}}}}, "simulated_growth": {"about": "Simulated every 25 °C. Growth is the metal's atoms a nm² in the last cycle, and counts from 0.15. It's unlimited, as in chemical vapour deposition, if it's over 30 or if a dose of the precursor by itself still deposits over a quarter as much after 200 to 1,900 s of it, on the shared steps, which lack any traps or routes that this cycle's add. That deposit may then still be changing, by tenfold or more. What one reactant deposits otherwise is named at about that share, and etching is a net loss of the metal. Such rates assume an endless supply of gas. Self-limited growth needn't be saturated, since the cycle may clear the residues that stop a reactant by itself. A window is where growth is self-limited, the metal's share of the deposit is within 9 at.% of the film's, the precursor doesn't go on depositing with its residues, and no foreign solid is named. One is named only if it's favoured at the end of every dose (in unlimited growth, of the precursor's), among the elements and the incomplete set of compounds, nearly all binary, that were calculated. The face also has to hold over one atom a nm² of each of its foreign elements, even if only in whole ligands, so a solid may be favoured within a window too. Of several, the one that gains most for each of its atoms is named, though another may be more stable. All four functionals put every checked deposition from a halide, a carbonyl or RuO4 too far uphill, by about half of its enthalpy's mean size, so a lack of growth, or etching, may be false even where they agree.", "doubt": "The precursor's carbon has no sink in the model's main runs, so any that stays shuts the face, and limits the growth by assumption. A lack of deposition by the precursor alone, or a window's upper end, is therefore no sign that it's stable. In the other limit, if its carbon can also become graphite with no barrier, which may be too easy, the precursor alone first goes on depositing at 300 °C in rev-vdW-DF2. Only bare C atoms and chains become graphite, so any other fragments can jam the face, and delay that by over 100 K. Near or below the simulated amounts of B*, DFT's layers rebuild the face or react, so their saturation is unsure, and a real face may go on reacting.", "rev-vdW-DF2": {"outcomes": {"50 to 650 °C": "no growth of Ni, with solid B favoured"}, "°C": [100, 150, 200, 250, 300, 350, 400], "Ni in a cycle": [0, 0, 0, 0, 0, 0, 0], "Ni from the precursor alone, with no sink for its carbon": [0, 0, 0, 0, 0, 0, 0], "Ni from the precursor alone, if its residues can form solids, and its carbon graphite, with no barrier": [0, 0, 0, 0.014, 0.46, 2.5, 13], "C left in broken ligands by its first dose": [12, 12, 12, 12, 11, 7.5, 9.5], "at_400_°C_where_the_cycles_give_no_growth": {"left_on_each_nm2": {"B*": 25, "C2*": 4.7, "C*": 0.094}, "most_limiting_step": "Ni(Me-amd)2* → Ni(CH3NC(CH3)NCH2)(Me-amd)* + H*, in the dose and purge of Ni(Me-amd)2. Its barrier on the bare face is 0.60 eV. Made ten times faster both ways, it raises the growth a few cycles later from 0.00011 to 0.00061, the most of 23 tried that pile up no residue. Over the last 20 of 200 more cycles the mean growth is 0.00037 with that haste, and 7.2e-05 without."}}, "r²SCAN+rVV10": {"outcomes": {"50 to 100 °C": "no growth of Ni, with solid B favoured", "125 °C": "no growth of Ni, with solid BN favoured", "150 to 650 °C": "no growth of Ni, with solid B favoured"}, "°C": [100, 150, 200, 250, 300, 350, 400], "Ni in a cycle": [0, 0, 0, 0, 0, 0, 0], "Ni from the precursor alone, with no sink for its carbon": [0, 0, 0, 0, 0, 0, 0], "Ni from the precursor alone, if its residues can form solids, and its carbon graphite, with no barrier": [0, 0, 0, 0.0083, 0.18, 1.8, 8.4], "C left in broken ligands by its first dose": [15, 15, 15, 14, 12, 9.0, 9.4], "at_400_°C_where_the_cycles_give_no_growth": {"left_on_each_nm2": {"B*": 25, "C2*": 4.7, "C*": 0.055}, "most_limiting_step": "None was found within a few cycles, but making C2H2* → C2H2(g) ten times faster both ways helps later. Over the last 20 of 200 more cycles the mean growth is 0.00037 with that haste, and 2.7e-05 without. No other step was followed so long."}}, "optB88-vdW": {"outcomes": {"50 to 650 °C": "no growth of Ni, with solid B favoured"}, "°C": [100, 150, 200, 250, 300, 350, 400], "Ni in a cycle": [0, 0, 0, 0, 0, 0, 0], "Ni from the precursor alone, with no sink for its carbon": [0, 0, 0, 0, 0.017, 0, 0], "Ni from the precursor alone, if its residues can form solids, and its carbon graphite, with no barrier": [0, 0, 0, 0.0057, 0.35, 2.0, 8.5], "C left in broken ligands by its first dose": [12, 12, 12, 12, 11, 7.1, 9.4], "at_400_°C_where_the_cycles_give_no_growth": {"left_on_each_nm2": {"B*": 25, "C2*": 4.7, "C*": 0.14}, "most_limiting_step": "C2H2* → C2H2(g), in the dose and purge of Ni(Me-amd)2. Its barrier on the bare face is 2.65 eV. Made ten times faster both ways, it raises the growth a few cycles later from 0.0024 to 0.62, the most of 18 tried that pile up no residue. Over the last 20 of 200 more cycles the mean growth is 0.63 with that haste, and 0.0024 without."}}, "RPBE": {"outcomes": {"50 to 650 °C": "no growth of Ni, with solid B favoured"}, "°C": [100, 150, 200, 250, 300, 350, 400], "Ni in a cycle": [0, 0, 0, 0, 0, 0, 0], "Ni from the precursor alone, with no sink for its carbon": [0, 0, 0, 0, 0, 0, 0], "Ni from the precursor alone, if its residues can form solids, and its carbon graphite, with no barrier": [0, 0, 0, 0, 0, 0, 0], "C left in broken ligands by its first dose": [0, 0, 0, 0, 0, 0, 0], "at_400_°C_where_the_cycles_give_no_growth": {"left_on_each_nm2": {"B*": 24}}}, "rev-vdW-DF2, if every adsorbate crowds every other": {"50 to 125 °C": "no growth of Ni, with solid B favoured", "150 to 200 °C": "no growth of Ni, with solid B13C2 favoured", "225 to 275 °C": "no growth of Ni, with solid BN favoured", "300 to 350 °C": "no growth of Ni, with solid B13C2 favoured", "375 to 650 °C": "no growth of Ni, with solid B favoured"}}, "one_simulated_cycle": {"about": "Cycle 100 of rev-vdW-DF2's simulation at 400 °C, on each nm². Only the largest amounts are given.", "doses": [{"dose": "Ni(Me-amd)2", "gases_given_off_less_taken_up": {}, "left_after_its_purge": {"B*": 25, "C2*": 4.7, "C*": 0.094}}, {"dose": "B2H6", "gases_given_off_less_taken_up": {}, "left_after_its_purge": {"B*": 25, "C2*": 4.7, "C*": 0.094}}]}, "simulated_window_up_to_400_°C": {"rev-vdW-DF2": "none", "r²SCAN+rVV10": "none", "optB88-vdW": "none", "RPBE": "none", "agreement": "No functional has one.", "rev-vdW-DF2, if every adsorbate crowds every other": "none"}}